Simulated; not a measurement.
{"formula": "Fe3S", "space_group": "I-4", "property": "orbital make-up of the electronic states", "method": {"name": "r²SCAN, with Löwdin's projections of the states", "program": "our DFT code", "known_error": "In our tests on 61 crystals, our DFT code and VASP agreed within 0.05 eV on a centre and 1 point on a share nine times in ten, but another choice of orbitals often changes a share by 10 to 60% of itself, and typically moves a centre by 0.1 eV, or by 0.3 for an early metal's d and 0.7 for a metal's p."}, "notes": ["Our DFT code projects the states on free atoms' orbitals, made orthogonal by Löwdin's method, and our own script averages over energy, so counts and shares are approximate.", "A shell's centre is the mean energy of the middle 80% of its filled states, over all its element's atoms, and its marks are the means around their 10% and 90% points. Its count includes its share of the bonds, so a formally empty shell has one too.", "Energies are from the Fermi level, and states are counted down to −12 eV, or −17 for S 3p. A shell may have gaps between its marks, so its centre is a mean and needn't be a level. Weight in a distant band can pull a mark far out, and the centre too.", "Densities of states are of both spins, and are converged to about 5%, except beside narrow peaks and in dips. Those at the Fermi level are averaged over about 0.1 eV, so beside a steep edge they take in its tail.", "The rest of the states lies in shells that aren't named, such as most elements' outer s, or in no orbital, as between the atoms. Most metals' empty p shells aren't projected on, so their neighbours' counts and shares take in part of that weight.", "The remaining notes are on the crystal's structure and ground state.", "r²SCAN can give a metal moments that are too large, or that the real one lacks, and can choose the wrong order.", "r²SCAN puts the magnetic metals Cr, Fe and Co too low in energy beside many of their compounds, so this crystal's energy above the hull may be too high."], "caution": "The crystal's structure or ground state is in some doubt; see the notes after the results.", "values": {"filled_shells": {"Fe 3d": {"electrons_per_atom": 6.8, "centre_eV": -3.03, "lower_mark_eV": -5.3, "upper_mark_eV": -1.0}, "S 3p": {"electrons_per_atom": 4.8, "centre_eV": -6.8, "lower_mark_eV": -8.6, "upper_mark_eV": -2.2}}, "states_at_the_fermi_level_per_eV_per_atom": 0.35, "mean_states_per_eV_per_atom_in_ranges_from_the_fermi_level": {"−1.5 to 0 eV": 0.63, "−0.3 to 0 eV": 0.38, "0 to 0.3 eV": 0.48, "0 to 1.5 eV": 0.87}, "shares_at_the_fermi_level_percent": {"Fe 3d": 83, "S 3p": 5, "the rest": 11}, "states_at_the_fermi_level_per_eV_per_atom_of_its_element": {"Fe 3d": 0.38, "S 3p": 0.075}}, "structure": {"cell": {"a": 9.036, "c": 4.81}, "sites": [["Fe", "8g", 0.0397, 0.1549, 0.2189], ["Fe", "8g", 0.082, 0.6025, 0.027], ["Fe", "8g", 0.1653, 0.7187, 0.4952], ["S", "8g", 0.0515, 0.2039, 0.7376]], "relaxed_in": "r²SCAN", "starting_structure": "a calculated one from the Materials Cloud three-dimensional crystals database, as copied in the data set Massive Atomic Diversity"}, "ground_state": {"method": "r²SCAN", "program": "our DFT code", "energy_above_hull_meV_per_atom": 191, "magnetic_order": "ferromagnetic"}, "notes_on_the_results": {"notes": ["Within 1.5 eV of the Fermi level the density of states, per eV and atom and averaged over about 0.1 eV, is highest (1.30) at +1.40 eV. Within 1.5 eV of the Fermi level it is lowest (0.34) at −0.05 eV.", "The remaining notes are on the crystal's structure and ground state.", "Another structure of this formula, one from the Materials Project in space group Pnma, lies 23 meV per atom below the crystal."]}, "run_times": {"this_property": ["Our DFT code, r²SCAN single point with density of states (16 atoms, 9×9×9 k-mesh, 16×16×16 k-mesh for the density of states, spin-polarised): 6.1 min on 16 vCPUs (AMD EPYC)."]}}